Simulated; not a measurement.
{"formula": "Y4AuTeSe2", "space_group": "P2/m", "property": "optical response and colour of a metal", "method": {"name": "r²SCAN+rVV10", "program": "dft", "known_error": "In our tests on 21 metals, its reflectance near 633 nm missed the measured one by 4 percentage points in the median, but by 19 to 28 in copper, TiN and AuAl₂, and in an earlier test by 38 in VN."}, "notes": ["The spectrum is that of independent particles, without local fields or spin–orbit coupling. The free electrons' damping isn't calculated, but taken as 0.1 eV. The transitions between bands are smeared by 0.1 eV, and their lifetimes, which would smooth peaks and dips, are left out.", "A reflectance is a flat surface's at normal incidence, and the colour is that of its mirror reflection in daylight. They and ε are means over polarisations. The film is free-standing and has that mean ε, and the sunlight is AM1.5G. The sphere is far smaller than the wavelength, and a value for a range is a mean over photon energy.", "The lowest plasmon is taken as the first energy at which ε₁ rises through zero with an ε₂ under 2, or under 5 if that zero is sharp. The strongest peak of energy loss can lie far higher. Over 8 eV ε₁ often grazes zero, so the plasmon can be many eV wide, and another zero could have counted. Its energy hasn't been tested against measurement."], "structure": {"cell": {"a": 7.254, "b": 4.058, "c": 7.333, "beta": 108.29}, "sites": [["Y", "2m", 0.2329, 0, 0.7387], ["Y", "2n", 0.2358, 0.5, 0.2481], ["Au", "1a", 0, 0, 0], ["Te", "1e", 0.5, 0.5, 0], ["Se", "1f", 0, 0.5, 0.5], ["Se", "1g", 0.5, 0, 0.5]], "relaxed_in": "r²SCAN+rVV10", "starting_structure": "a calculated one from the Alexandria database"}, "values": {"unscreened_plasma_energy_of_free_electrons_eV": 3.01, "least_unscreened_plasma_energy_over_polarisations_eV": 2.48, "polarisation_of_plasmon_and_onset": "in the direction in which the crystal conducts best", "lowest_plasmon_eV": 15.27, "interband_onset_eV": null, "reflectance_percent": {"450 nm": 28, "550 nm": 36, "633 nm": 40, "650 nm": 40}, "permittivity_at_633_nm": {"ε1": 0.45, "ε2": 8.4}, "interband_ε2": {"0.5 eV": 33, "0.75 eV": 29, "1 eV": 24, "1.25 eV": 14, "1.5 eV": 12, "2 eV": 8.2, "3 eV": 4.5, "5 eV": 7.5}, "colour_CIELAB": {"L*": 66, "a*": 0, "b*": 10, "C*": 10}, "sunlight_absorbed_by_an_opaque_piece_percent": 54, "daylight_through_a_10_nm_film_percent": 49, "width_of_hyperbolic_range_eV": 0.0, "absorption_of_a_small_sphere_in_water_um2_per_um3": {"400 to 700 nm": 26, "700 to 1350 nm": 11}, "mean_interband_ε2_from_800_to_2500_nm": 22}, "ground_state": {"method": "r²SCAN+rVV10", "program": "dft", "energy_above_hull_meV_per_atom": 50, "magnetic_order": "none"}, "notes_on_the_results": {"notes": ["The free electrons' plasma energy is 3.01 eV (3.3 at 31° from a, 3.2 along b and 2.5 at 13° from c). The plasmon is given for light polarised in the direction in which the crystal conducts best. That polarisation's ε₁ first rises through zero at 1.71 eV, but with an ε₂ of 8.2 that is too damped to count as a plasmon. The lowest zero that is sharp, or has little loss, is the plasmon at 15.27 eV.", "Up to 8 eV, the mean ε₂ of the transitions between bands has a local peak of 8.3 at 6.1 eV. For light polarised in the direction in which the crystal conducts best, the ε₂ of the transitions between bands is already over 1 at 0.3 eV, the lowest energy that is looked at, so no onset is given. A clear window, in which it stays under 1 just above the plasmon, is looked for only where the plasmon lies under 5 eV.", "At 633 nm, by axis, ε is −1.8 + 6.4i along b, 0.56 + 9.2i at 27° from a and 2.5 + 9.6i at 45° from c. Depending on the polarisation, the reflectance runs from 38 to 42%, a contrast of 4 points.", "Between 0.5 and 5 eV, a small sphere of it in water absorbs with its most prominent peak at 2.79 eV, where its cross-section for each volume is 31 μm² per μm³ and ε is 0.91 + 5.1i for the polarisation that absorbs most. The sphere's plasmon needs ε₁ near −3.5 and a small ε₂.", "From 6.20 eV to 7.27 eV, ε₁ is negative for one polarisation and positive for another, and that is the widest of several such stretches. But to count as hyperbolic it has to be larger in size than ε₂ in both, and no such range is 0.05 eV wide. Within that stretch it comes nearest at 6.78 eV, where ε is −0.66 + 6.9i at 28° from a and 0.71 + 7.3i at 47° from c."]}, "run_times": {"this_property": ["r²SCAN+rVV10 single point with independent-particle optics (8 atoms, 300 k-points, 150-point k-mesh for the optics, 133 bands, k·p interpolation between the k-points): 35 s on 16 vCPUs (AMD EPYC)."]}}